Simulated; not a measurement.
{"formula": "KInS2", "space_group": "C2/c", "property": "relaxed structure and ground state", "method": {"name": "r²SCAN0", "program": "dft", "in_general": "The crystal is relaxed with density functional theory in a plane-wave PAW code, using r²SCAN0, a hybrid of r²SCAN with a quarter of exact exchange, with spin. DFT starts from a learned potential's guess (PET-MAD or PET-OMat) where that lies near the starting structure, and from the starting structure too where the guess goes far. A few collinear magnetic orders are tried wherever a moment survives, and the relaxation keeps the starting symmetry unless such an order lowers it. All this is at 0 K, for perfectly ordered crystals, without zero-point energy, spin–orbit coupling, a Hubbard U or long-range dispersion forces. Here r²SCAN relaxes each crystal first and searches its magnetic orders. r²SCAN0 then relaxes it again on a coarser k-mesh, and its energy is corrected to the usual mesh by the change that r²SCAN shows between the two. In HSE06, where we tested it, that leaves an error of about 2 meV per atom in an insulator, and up to 20 in a metal. Where both functionals give a crystal no moments and a gap of over 0.15 eV, and r²SCAN shows that the coarser mesh displaces its structure, that is corrected in the same way.", "caveats": ["Here k is in the reciprocal axes of the conventional cell. r²SCAN0 is meant for wide gaps. In our tests, those that it put under 5 eV were 0.8 eV too wide on average."]}, "values": {"volume_Å3_per_atom": 28.11, "density_g_per_cm3": 3.22, "formation_energy_eV_per_atom": -1.226, "band_gap_eV": 4.25, "least_direct_gap_eV": 4.25, "magnetic_order": "none"}, "structure": {"cell": {"a": 11.042, "b": 11.041, "c": 15.031, "beta": 100.91}, "sites": [["K", "8f", 0.0361, 0.1903, 0.3824], ["K", "8f", 0.2137, 0.4425, 0.1181], ["In", "8f", 0.1003, 0.1871, 0.6553], ["In", "8f", 0.1481, 0.4352, 0.846], ["S", "4e", 0, 0.4311, 0.25], ["S", "4e", 0, 0.9469, 0.25], ["S", "8f", 0.046, 0.3143, 0.9466], ["S", "8f", 0.2021, 0.0635, 0.5554], ["S", "8f", 0.2416, 0.1901, 0.2477]], "relaxed_in": "r²SCAN0", "starting_structure": "a measured one from the Crystallography Open Database", "before_relaxation": {"space_group": "C2/c", "cell": {"a": 11.003, "b": 10.995, "c": 15.021, "beta": 100.6}, "sites": [["K", "8f", 0.0342, 0.1874, 0.384], ["K", "8f", 0.2168, 0.4382, 0.1165], ["In", "8f", 0.1004, 0.1885, 0.6552], ["In", "8f", 0.1478, 0.4361, 0.8448], ["S", "4e", 0, 0.4284, 0.25], ["S", "4e", 0, 0.9487, 0.25], ["S", "8f", 0.0485, 0.3129, 0.9464], ["S", "8f", 0.2017, 0.0643, 0.5557], ["S", "8f", 0.2403, 0.1879, 0.2494]]}}, "measured": ["Measured at an unlisted temperature: a = 11.003 Å, b = 10.995 Å, c = 15.021 Å and β = 100.60° (Eisenmann and Hofmann, Zeitschrift für Kristallographie 195, 318, 1991; COD 8104474). The relaxed volume is 0.7% larger. In the measured cell, the relaxed fractional coordinates put every atom within 0.07 Å of its measured place."], "notes_on_the_results": {"notes": ["Relaxed KInS₂: space group C2/c, 32 atoms in the primitive cell, 28.11 Å³ per atom, 3.22 g/cm³", "Neighbours: K1 has 7 S (6 at 3.19 to 3.32 and 1 at 3.95 Å) and 3 K (1 at 3.89, 1 at 3.91 and 1 at 3.92 Å) [1 more S at 4.07 Å]. K2 has 7 S (6 at 3.21 to 3.40 and 1 at 3.92 Å), 2 In at 3.88 and 3.90 Å and 2 K at 3.89 and 3.92 Å [1 more S at 4.12 Å]. In1 and In2 have 4 S at 2.45 to 2.46 Å [InS₄ tetrahedron, angles 105 to 113°]. S1, S2 and S5 have 2 In at 2.46 Å (106° apart) and 4 K at 3.30 to 3.40 Å. S3 and S4 have 2 In at 2.45 Å (105 to 107° apart) and 3 K (2 at 3.19 to 3.22 and 1 at 3.92 to 3.95 Å). The shortest In–In distance is 3.87 Å.", "Formation energy: −1.226 eV per atom, from bcc K (space group Im-3m), tetragonal In (space group I4/mmm) and orthorhombic S₈ (space group Fddd).", "Magnetism: no moments.", "r²SCAN had relaxed the crystal to 28.41 Å³ per atom.", "Band gap (r²SCAN0): 4.25 eV, direct, at Γ. The valence bands are as high at a point near k = (0.12, 0.13, −0.04), to within 0.01 eV. On this structure r²SCAN's gap is 2.73 eV, and direct. Here k is in the reciprocal axes of the conventional cell. r²SCAN0 is meant for wide gaps. In our tests, those that it put under 5 eV were 0.8 eV too wide on average."]}, "run_times": {"this_calculation": ["The learned potential PET-MAD, first guess at the structure, which DFT may not use (32 atoms): 13 s on 4 vCPUs (AMD EPYC).", "r²SCAN single point, 3 runs (32 atoms): from 9 s (12 k-points, spin-polarised) to 21 s (48 k-points) on 16 vCPUs, summing to 41 s.", "r²SCAN single point (32 atoms, 9 k-points): 16 s on 4 vCPUs (Intel Xeon).", "r²SCAN relaxation (32 atoms, 12 k-points, 7 steps): 13 s on 16 vCPUs (AMD EPYC).", "r²SCAN0 relaxation (32 atoms, 9 k-points, 5 steps): 56 s on 32 vCPUs (AMD EPYC).", "r²SCAN single point with band energies, 5 runs (32 atoms, 12 k-points): from 7 s (bands at 6 k-points) to 18 s (bands at 15 k-points) on 16 vCPUs, summing to 58 s.", "r²SCAN0 single point with band energies (32 atoms, 12 k-points, bands at 1 k-point): 57 s on 32 vCPUs (Intel Xeon).", "Together these used 92 vCPU-minutes."]}}